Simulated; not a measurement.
{"title": "The resistivity that dilute N adds to Al3Zr (L12)", "method": "Plane-wave PAW DFT in our DFT code, at 570 eV with a Fermi–Dirac smearing of 0.1 eV. In a small cell of 64 sites, r²SCAN relaxed each defect from one or more shaken starts with no symmetry, and the lowest end was searched for lower electronic and magnetic states in each functional but LAK, which is run without spin, and only where r²SCAN finds no moment. A moment that gains under 0.01 eV is dropped. That form, and up to two within 0.2 eV of it, were then relaxed with their symmetry held in a large cell of 216 sites at the crystal's own lattice, which chose between them. The resistivity is that of a lone defect in the infinite metal, to all orders in the large cell's self-consistent potential (on 3×3×3 k-points), and is averaged over its equivalent sites and orientations. One at.% is one defect for each 100 of the crystal's atoms. PBEsol, RPBE and LAK take the same structure, scaled to their own volume of the crystal. It's the cold, dilute limit, with no phonons, clusters or Kondo effect, and with no spin–orbit coupling unless that is named.", "our tests": "In our r²SCAN tests on about ten symmetric defects in six good metals, a denser mesh or a smearing of 0.04 eV changed the resistivity by at most 2%, and a cell of half the size by at most 4% (or 5% for one very weak scatterer). On 28 impurities' places, about twice as many fresh starts of the same kinds found nothing lower by more than about 0.01 eV, but other kinds of start often did. The functionals' spread is no bound on the error. Every guest between the sites also had a separate search, which began with it in a host atom's place. That found a lower form for about one in twelve, all in compounds, and their records give that form or tell of it. About half of all the guests between the sites also had a wider search in VASP, which led to a form lower than ours for about 4% of them, so some of the rest probably have one too. Where H, B, C, N, O, F, P, S, Cl or Ar stands for a host atom, it was also searched from farther off that site. That found a lower form or pair at about one site in five, as their records say. Other guests had that search only in a few roomy hosts. About 600 of the searched sites also had a wider search in VASP, which led to a still lower form or pair at about 4% of them, so some of the rest probably have one too.", "lab check": "This method passed its lab check on elemental metals. The main method differed from the measured residual resistivities of 67 solutes and vacancies, in 12 elemental metals, by 30% on average, where our limit for passing is 35%. The 6 vacancies were off by a factor of 1.6 on average (5 too high), and the 12 solutes in cobalt by a factor of 1.6 on average (11 too low). The worst was a magnetic solute, too low by a factor of 4.9 in r²SCAN, but within a quarter in three other functionals. The main method differed from 6 less certain values, among them Ru's only two, by a factor of 2.3 on average. We found no measurement for Rh, Ir or a compound.", "host": {"formula": "Al3Zr", "structure": "L12", "space group": "Pm-3m (221)", "a, b and c in r²SCAN, Å": [4.087, 4.087, 4.087]}, "defects": [{"defect": "N between the sites", "the added resistivity in the dilute limit, in µΩ·cm per at.%, as a mean over directions": {"r²SCAN": 9.7, "PBEsol": 9.52, "RPBE": 9.44, "LAK": 9.52}, "the methods' range, as % of their mean": 3, "that resistivity from the small cell, in r²SCAN": {"relaxed": 9.38}, "the relaxed defect, in r²SCAN": {"nearest atoms' distances from it, Å (and those of their sites in the perfect crystal)": ["4 Al at 2.01 (2.04)", "2 Zr at 2.23 (2.04)"], "largest move of a host atom, Å": 0.19, "swelling of the crystal at a fixed number of sites, Å³, from the stress": 6.5, "Bader charge, e": -2.72, "host atoms' median Bader charges, e": {"Zr": 0.79, "Al": -0.26}}, "search": {"starts": 7, "of which ended in this form": 2, "next lowest ends, in r²SCAN": [{"eV higher, in the small cell": 0.26, "nearest atoms": {"Al": 3, "Zr": 1}, "shortest distance, Å": 1.82}, {"eV higher, in the small cell": 1.28, "nearest atoms": {"Al": 6}, "shortest distance, Å": 2.0}]}}, {"defect": "N bound to a vacancy on the Zr site", "the added resistivity in the dilute limit, in µΩ·cm per at.%, as a mean over directions": {"r²SCAN": 20.5, "PBEsol": 19.7, "RPBE": 19.9, "LAK": 20.5}, "the methods' range, as % of their mean": 4, "that resistivity from the small cell, in r²SCAN": {"relaxed": 20.2, "with the host's atoms left on their sites": 20.3}, "the relaxed defect, in r²SCAN": {"nearest atoms' distances from it, Å (and those of their sites in the perfect crystal)": ["4 Al at 1.95 (2.05)", "1 Zr at 2.33 (2.20)"], "largest move of a host atom, Å": 0.15, "distance from the site's middle, Å": 1.89, "swelling of the crystal at a fixed number of sites, Å³, from the stress": -4.4, "Bader charge, e": -2.71, "host atoms' median Bader charges, e": {"Zr": 0.79, "Al": -0.27}}, "search": {"starts": 6, "of which ended in this form": 4, "next lowest ends, in r²SCAN": [{"eV higher, in the small cell": 1.77, "nearest atoms": {"Al": 5}, "shortest distance, Å": 2.0}]}}, {"defect": "N bound to a vacancy on the Al site", "the added resistivity in the dilute limit, in µΩ·cm per at.%, as a mean over directions": {"r²SCAN": 12.4, "PBEsol": 12.0, "RPBE": 12.1, "LAK": 12.3}, "the methods' range, as % of their mean": 3, "that resistivity from the small cell, in r²SCAN": {"relaxed": 12.5, "with the host's atoms left on their sites": 15.2}, "the relaxed defect, in r²SCAN": {"nearest atoms' distances from it, Å (and those of their sites in the perfect crystal)": ["1 Al at 1.91 (1.88)", "2 Al at 1.93 (2.05)", "2 Zr at 2.21 (2.05)"], "largest move of a host atom, Å": 0.19, "distance from the site's middle, Å": 2.21, "swelling of the crystal at a fixed number of sites, Å³, from the stress": 3.8, "Bader charge, e": -2.5, "host atoms' median Bader charges, e": {"Zr": 0.79, "Al": -0.27}}, "search": {"starts": 9, "of which ended in this form": 2, "next lowest ends, in r²SCAN": [{"eV higher, in the small cell": 1.03, "nearest atoms": {"Al": 3}, "shortest distance, Å": 1.85}, {"eV higher, in the small cell": 1.04, "nearest atoms": {"Al": 3, "Zr": 3}, "shortest distance, Å": 1.92}, {"eV higher, in the small cell": 1.58, "nearest atoms": {"Al": 4}, "shortest distance, Å": 2.01}]}}], "where it sits": {"about": "Each place's energy over the lowest one's, in eV, with any host atom that it replaces returned to the crystal. Vibrations are left out, and this doesn't say how much dissolves. The energies depend on the host's chemical potentials, and are given at the two outer bounds, where one of its own point defects costs nothing. A compound that forms a second phase first can stop an eV or more short of either. A functional is left out if those defects lack it, or if in it they would form by themselves. A place that is lowest at both bounds is lowest at any composition, and otherwise these don't settle it.", "at the bound that is rich in Al": {"between the sites": {"r²SCAN": 0.38, "PBEsol": 0.3, "RPBE": 0.33}, "bound to a vacancy on the Zr site": {"r²SCAN": 0.0, "PBEsol": 0.0, "RPBE": 0.0}, "bound to a vacancy on the Al site": {"r²SCAN": 0.69, "PBEsol": 0.76, "RPBE": 0.52}}, "at the bound that is rich in Zr": {"between the sites": {"r²SCAN": 0.14, "PBEsol": 0.0, "RPBE": 0.18}, "bound to a vacancy on the Zr site": {"r²SCAN": 1.13, "PBEsol": 1.05, "RPBE": 0.95}, "bound to a vacancy on the Al site": {"r²SCAN": 0.0, "PBEsol": 0.01, "RPBE": 0.0}}, "halfway between those": {"between the sites": {"r²SCAN": 0.0, "PBEsol": 0.0, "RPBE": 0.0}, "bound to a vacancy on the Zr site": {"r²SCAN": 0.31, "PBEsol": 0.37, "RPBE": 0.22}, "bound to a vacancy on the Al site": {"r²SCAN": 0.09, "PBEsol": 0.24, "RPBE": 0.01}}}, "series": ["The resistivity of N between the sites in conductors for wiring", "The resistivity of foreign atoms between the sites of Al3Zr (L12)", "The resistivity of N in place of an atom in conductors for wiring", "The resistivity of foreign atoms on the Zr site of Al3Zr (L12)", "The resistivity of foreign atoms on the Al site of Al3Zr (L12)"], "structures, in r²SCAN": {"crystal": {"primitive vectors, Å": [[4.0868, 0.0, 0.0], [0.0, 4.0868, 0.0], [0.0, 0.0, 4.0868]], "atoms, Å": ["Zr 0 0 0", "Al 0 2.0434 2.0434", "Al 2.0434 0 2.0434", "Al 2.0434 2.0434 0"], "supercell, in primitive vectors": [[3, 0, 3], [0, 3, 3], [0, -3, 3]]}, "N between the sites": {"place in the crystal, Å": [0.0, 0.0, 2.043], "nearest atoms, from there": ["N 0 0 0", "Al 0 2.007 0", "Al 2.007 0 0", "Al 0 -2.007 0", "Al -2.007 0 0", "Zr 0 0 -2.234", "Zr 0 0 2.234", "Al 2.039 -2.039 2.06", "Al 2.039 2.039 -2.06", "Al 2.039 2.039 2.06", "Al 2.039 -2.039 -2.06", "Al -2.039 -2.039 -2.06", "Al -2.039 -2.039 2.06", "Al -2.039 2.039 -2.06", "Al -2.039 2.039 2.06", "Al 2.037 4.066 0", "Al 2.037 -4.066 0", "Al 4.066 2.037 0", "Al 4.066 -2.037 0", "Al -4.066 -2.037 0", "Al -2.037 -4.066 0", "Al -4.066 2.037 0", "Al -2.037 4.066 0"]}, "N bound to a vacancy on the Zr site": {"place in the crystal, Å": [0.0, 0.0, 0.0], "nearest atoms, from there": ["N 0 1.891 0", "Al 0 1.928 1.954", "Al 1.954 1.928 0", "Al 0 1.928 -1.954", "Al -1.954 1.928 0", "Al 0 -1.985 -1.985", "Al 0 -1.985 1.985", "Al 1.985 -1.985 0", "Al -1.985 -1.985 0", "Al 2.021 -0.034 2.021", "Al 2.021 -0.034 -2.021", "Al -2.021 -0.034 -2.021", "Al -2.021 -0.034 2.021", "Zr 0 -4.092 0", "Zr 0 -0.001 4.093", "Zr 0 -0.001 -4.093", "Zr 4.093 -0.001 0", "Zr -4.093 -0.001 0", "Zr 0 4.218 0", "Al 2.033 2.026 4.062", "Al 2.033 2.026 -4.062", "Al 4.062 2.026 -2.033", "Al 4.062 2.026 2.033", "Al -4.062 2.026 -2.033", "Al -2.033 2.026 -4.062", "Al -4.062 2.026 2.033", "Al -2.033 2.026 4.062"]}, "N bound to a vacancy on the Al site": {"place in the crystal, Å": [0.0, 2.043, 2.043], "nearest atoms, from there": ["N 0 -2.208 0", "Al 1.907 -1.917 0", "Al -1.907 -1.917 0", "Al 2.004 1.979 0", "Al -2.004 1.979 0", "Al 2.008 0.012 -2.081", "Al 2.008 0.012 2.081", "Al -2.008 0.012 -2.081", "Al -2.008 0.012 2.081", "Zr 0 2.051 -2.073", "Zr 0 2.051 2.073", "Zr 0 -2.067 -2.203", "Zr 0 -2.067 2.203", "Al 0 4.04 0", "Al 4.09 0.013 0", "Al -4.09 0.013 0", "Al 0 0.011 4.12", "Al 0 0.011 -4.12", "Al 0 -4.122 0", "Zr 4.041 -2.036 2.024", "Zr 4.041 -2.036 -2.024", "Zr -4.041 -2.036 -2.024", "Zr -4.041 -2.036 2.024", "Al 2.041 4.078 -2.037", "Al 2.041 4.078 2.037", "Al -2.041 4.078 -2.037", "Al -2.041 4.078 2.037"]}}, "run_times": ["r²SCAN relaxation of the perfect crystal in our DFT code (4 atoms): 8 s on 8 vCPUs (AMD EPYC).", "r²SCAN relaxations from several starts, without symmetry, in our DFT code, 3 runs (64 to 65 atoms): 708 to 3,870 s each on 16 vCPUs (AMD EPYC, Intel Xeon, Intel Xeon 6975P-C).", "r²SCAN search for lower electronic states in our DFT code, 3 runs (64 to 65 atoms): 363 to 372 s each on 16 vCPUs (AMD EPYC 9755, Intel Xeon Platinum 8488C).", "PBEsol stresses of the perfect crystal, for its volume, in our DFT code (4 atoms): 16 s on 8 vCPUs (AMD EPYC).", "PBEsol search for lower electronic states in our DFT code, 3 runs (64 to 65 atoms): 100 to 210 s each on 16 vCPUs (Intel Xeon, Intel Xeon 6975P-C).", "RPBE stresses of the perfect crystal, for its volume, in our DFT code (4 atoms): 15 s on 8 vCPUs (AMD EPYC).", "RPBE search for lower electronic states in our DFT code, 3 runs (64 to 65 atoms): 106 to 203 s each on 16 vCPUs (AMD EPYC, Intel Xeon).", "r²SCAN relaxation in our DFT code, 3 runs (216 to 217 atoms): 268 to 321 s each on 16 vCPUs (Intel Xeon, Intel Xeon 6975P-C, Intel Xeon Platinum 8375C).", "r²SCAN residual resistivity in our DFT code, 8 runs (64 to 217 atoms): 60 to 802 s each on 16 vCPUs (AMD EPYC, AMD EPYC 9755, Intel Xeon, Intel Xeon Platinum 8488C).", "PBEsol residual resistivity in our DFT code, 3 runs (216 to 217 atoms): 376 to 564 s each on 16 vCPUs (Intel Xeon, Intel Xeon 6975P-C).", "RPBE residual resistivity in our DFT code, 3 runs (216 to 217 atoms): 169 to 438 s each on 16 vCPUs (AMD EPYC, Intel Xeon 6975P-C).", "LAK stresses of the perfect crystal, for its volume, in our DFT code (4 atoms): 13 s on 8 vCPUs (AMD EPYC).", "LAK residual resistivity in our DFT code, 3 runs (216 to 217 atoms): 290 to 569 s each on 16 vCPUs (AMD EPYC, Intel Xeon, Intel Xeon 6975P-C).", "r²SCAN single point on the perfect supercell in our DFT code, 2 runs (64 to 216 atoms): 10 to 36 s each on 16 vCPUs (AMD EPYC, Intel Xeon Platinum 8488C).", "PBEsol single point on the perfect supercell in our DFT code (216 atoms): 21 s on 16 vCPUs (AMD EPYC).", "RPBE single point on the perfect supercell in our DFT code (216 atoms): 40 s on 16 vCPUs (Intel Xeon).", "r²SCAN stresses of the perfect crystal, for its volume, in our DFT code (4 atoms): 11 s on 8 vCPUs (AMD EPYC)."]}